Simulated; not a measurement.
{"formula": "MnCrV4O12", "space_group": "P1", "property": "dielectric response", "method": {"name": "PBEsol+U (U = 2.8 eV on Cr, 3.9 eV on Mn and 2.4 eV on V) perturbation theory, at 0 K, in its magnetic order", "program": "dft", "known_error": "In our tests of PBEsol on magnetic insulators, nearly all with a U, the electronic permittivity was typically 17% above the measured one (17 crystals, whose mean errors ran from 5 to 40%), and the static one typically 15% off, mostly too high, and at worst by about 43% (19, many measured at room temperature)."}, "notes": ["The indices and the reflectance, at normal incidence, hold well below the gap and above the vibrations, and the polarisability is by Clausius and Mossotti's relation. A single permittivity is a mean over directions, and the single index and the reflectance follow from the mean electronic permittivity. The principal indices are listed lowest first, and the birefringence is their spread.", "Tensors have x along a and y in the plane of a and b, and a Born tensor is that of the atom at its site's listed position, with a row for each direction of the field. An element's sites are numbered in the structure's order.", "The listed frequencies are harmonic, at Γ and transverse, with each degenerate set given once. Stability away from Γ wasn't calculated.", "The static permittivity is for a cell that keeps its shape, so it leaves out any part from a piezoelectric strain.", "The remaining notes are on the crystal's structure and ground state.", "In our tests on oxides, the gap in r²SCAN with a U missed measured ones by 0.5 eV on average, and was about as often too wide as too narrow.", "r²SCAN+U can choose the wrong magnetic order, or give one to a crystal that really has none.", "With a U, an order of the d orbitals can distort a crystal far more than it really does."], "caution": "Some of these results are doubtful; see the notes after them.", "structure": {"cell": {"a": 5.746, "b": 6.678, "c": 6.763, "alpha": 83.78, "beta": 75.41, "gamma": 74.63}, "sites": [["Mn", "1a", 0, 0, 0], ["Cr", "1a", 0.496, 0.8293, 0.1708], ["V", "1a", 0.4803, 0.3041, 0.2961], ["V", "1a", 0.4895, 0.7136, 0.6928], ["V", "1a", 0.9824, 0.5261, 0.8861], ["V", "1a", 0.9934, 0.1184, 0.4721], ["O", "1a", 0.1262, 0.9465, 0.2836], ["O", "1a", 0.1848, 0.2931, 0.4412], ["O", "1a", 0.2741, 0.5454, 0.7493], ["O", "1a", 0.3955, 0.8718, 0.9062], ["O", "1a", 0.4633, 0.5416, 0.1888], ["O", "1a", 0.537, 0.823, 0.4516], ["O", "1a", 0.5754, 0.1137, 0.1258], ["O", "1a", 0.6876, 0.2509, 0.4582], ["O", "1a", 0.7888, 0.5445, 0.7243], ["O", "1a", 0.854, 0.7321, 0.05], ["O", "1a", 0.9905, 0.9956, 0.6956], ["O", "1a", 0.9994, 0.3006, 0.0223]], "relaxed_in": "r²SCAN+U (U = 1.7 eV on Mn, 1 eV on Cr and 1 eV on V)", "starting_structure": "a calculated one from the Alexandria database"}, "values": {"static_permittivity": 13.0, "electronic_permittivity": 6.85, "ionic_permittivity": 6.2, "refractive_index": 2.62, "principal_refractive_indices": [2.366, 2.528, 2.924], "birefringence": 0.558, "reflectance_below_the_gap": 0.2, "electronic_polarisability_Å3_per_formula_unit": 38.4, "static_permittivity_tensor": [[14.0, 0.2, 1.8], [0.2, 10.5, -0.1], [1.8, -0.1, 14.6]], "electronic_permittivity_tensor": [[6.76, 0.07, 0.81], [0.07, 5.6, 0.05], [0.81, 0.05, 8.18]], "born_charges_e": [{"site": "Mn", "mean": 2.73, "tensor": [[2.36, 0.18, 0.05], [0, 3.14, 0.23], [0.28, 0.15, 2.68]]}, {"site": "Cr", "mean": 3.94, "tensor": [[3.0, -0.05, 0.4], [0.06, 3.99, 0.22], [-0.07, 0.02, 4.82]]}, {"site": "V1", "mean": 4.85, "tensor": [[6.11, 0.03, 0.3], [0.52, 4.9, -0.72], [-0.27, 0.02, 3.54]]}, {"site": "V2", "mean": 4.53, "tensor": [[4.78, 0.54, 0.75], [0.24, 3.33, 0.22], [0.9, -0.35, 5.47]]}, {"site": "V3", "mean": 4.04, "tensor": [[5.07, -0.19, -0.46], [0.19, 4.27, -1.29], [-0.05, 0.25, 2.78]]}, {"site": "V4", "mean": 4.67, "tensor": [[5.88, 0.12, -0.11], [-0.13, 3.58, 0.26], [0.05, -0.33, 4.57]]}, {"site": "O1", "mean": -1.87, "tensor": [[-1.15, 0.26, 0.21], [0.72, -1.81, -1.08], [0.57, -1.44, -2.65]]}, {"site": "O2", "mean": -2.39, "tensor": [[-4.69, -1.59, 1.66], [-1.32, -1.24, 0.38], [1.2, 0.23, -1.24]]}, {"site": "O3", "mean": -2.24, "tensor": [[-4.97, -1.07, 1.96], [-1.15, -1.24, 0.32], [-0.2, -0.21, -0.5]]}, {"site": "O4", "mean": -1.7, "tensor": [[-1.51, 0.11, -0.24], [0.51, -1.55, -0.61], [-0.86, -0.45, -2.05]]}, {"site": "O5", "mean": -1.95, "tensor": [[-0.9, -0.35, 0.12], [-0.65, -4.02, 1.39], [0.17, 0.81, -0.93]]}, {"site": "O6", "mean": -3.07, "tensor": [[-1.22, 0.26, -1.49], [-0.16, -1.15, -0.02], [-0.69, 1.99, -6.85]]}, {"site": "O7", "mean": -1.87, "tensor": [[-1.18, -0.62, -0.13], [-0.58, -3.07, -1.11], [0.17, -1.04, -1.37]]}, {"site": "O8", "mean": -2.48, "tensor": [[-5.18, 1.81, -1.73], [1.33, -1.18, 0.45], [-0.94, 0.25, -1.08]]}, {"site": "O9", "mean": -1.93, "tensor": [[-3.36, 0.2, -1.77], [0.8, -1.16, 0.13], [-0.29, -1.01, -1.27]]}, {"site": "O10", "mean": -1.66, "tensor": [[-1.34, 0.56, 0.7], [-0.07, -2.2, -0.67], [0.47, -0.8, -1.44]]}, {"site": "O11", "mean": -1.6, "tensor": [[-0.83, 0.03, -0.22], [0.1, -0.81, 0.17], [-0.56, 1.16, -3.15]]}, {"site": "O12", "mean": -2.01, "tensor": [[-0.88, -0.23, 0.02], [-0.42, -3.8, 1.73], [0.1, 0.73, -1.34]]}], "infrared_active_frequencies_cm-1": [76, 79, 89, 105, 120, 133, 140, 145, 166, 170, 179, 192, 195, 209, 213, 218, 231, 247, 256, 266, 284, 288, 298, 313, 322, 333, 336, 346, 356, 363, 374, 383, 388, 405, 442, 450, 513, 524, 597, 661, 663, 717, 735, 775, 793, 799, 829, 875, 880, 919, 936], "permittivity_that_each_adds": [0.05, 0.11, 0.06, 0.46, 0.07, 0.08, 0.08, 0.23, 0.05, 0.04, 0.27, 0.02, 0.05, 0.02, 0.03, 0.02, 0.04, 0.07, 0.02, 0.06, 0.13, 0.04, 0.01, 0.07, 0.03, 0.19, 0.02, 0.1, 0.11, 0.39, 0.03, 0.17, 0.02, 0.33, 0.14, 0.09, 0.01, 0.09, 0.0, 0.57, 0.39, 0.25, 0.37, 0.02, 0.19, 0.14, 0.12, 0.22, 0.06, 0.03, 0.03], "other_optical_frequencies_cm-1": [], "highest_polar_longitudinal_frequency_cm-1": 968}, "ground_state": {"method": "r²SCAN+U", "program": "dft", "energy_above_hull_meV_per_atom": 46, "magnetic_order": "antiferromagnetic"}, "notes_on_the_results": {"notes": ["In r²SCAN+U the gap is under 0.3 eV, so the crystal was relaxed again in PBEsol+U, with a U of 2.8 eV on Cr, 3.9 eV on Mn and 2.4 eV on V. These results are for that crystal, and the structure that is given is the one from which it began. The new cell is 0.5% larger, and its gap on the k-mesh is 0.19 eV.", "The k-mesh may be coarse for the vibrations. It wasn't refined further, since a small error in their forces would change the static permittivity by under 4%.", "The least direct gap is only 0.32 eV in PBEsol+U, whose gaps are usually too narrow, so the electronic permittivity and the figures that grow with it may be too large. In our tests r²SCAN's ε∞ was 7% above measurement in GaAs, but 29% in Cu₂O, whose band edge has d states.", "Of the 6.20 that the ions add to the mean permittivity, 0.57 comes from the vibration at 661 cm⁻¹ (kinetic energy 76% O and 24% V). The lowest vibration that adds 0.1 or more is at 79 cm⁻¹ (62% O and 33% V), and adds 0.11. The polar vibrations' mean frequency, weighted by what each adds and taken over inverse squares, is 218 cm⁻¹. That leaves out those under 79 cm⁻¹, which together add only 0.05.", "The lowest optical vibration's kinetic energy is 63% O and 34% V, and the highest one's 78% O and 22% V.", "With so narrow a gap the electronic permittivity can be far off.", "A separate calculation in HSE06, on the structure that is given, gave a mean electronic permittivity of 4.56. HSE06 was usually the nearer to measurement in our tests on magnets, so this record's electronic permittivity and indices may be too high by more than its known error says. But with so narrow a gap HSE06's can be far off too.", "The remaining notes are on the crystal's structure and ground state.", "The crystal's relaxation began in space group C2 with 18 atoms in the primitive cell, and didn't keep that symmetry.", "Against the structure on which the magnetic orders were first compared, the lowest one's relaxation strains the crystal by up to 1.3% and shifts atoms by up to 0.09 Å."]}, "run_times": {"this_property": ["PBEsol+U single point, 7 runs (36 atoms, spin-polarised): from 19 s (24 k-points) to 82 s (96 k-points) on 16 vCPUs (Intel Xeon), summing to 3.8 min.", "PBEsol+U search for the lowest filling of the orbitals (36 atoms, 6 k-points, spin-polarised, light settings): 2.1 min on 4 vCPUs (Intel Xeon).", "PBEsol+U relaxation (36 atoms, 40 k-points, spin-polarised, 8 steps): 1.8 min on 16 vCPUs (Intel Xeon).", "PBEsol+U single point with band energies, 2 runs (36 atoms, 96 k-points, spin-polarised): 2.1 min (bands at 132 k-points) and 2.2 min (bands at 45 k-points) on 16 vCPUs (Intel Xeon).", "PBEsol+U DFPT Γ-point phonons, permittivity and Born charges with their ground state (36 atoms, 96 k-points, further k-points of its own for the field's response, spin-polarised): 54 min on 16 vCPUs (Intel Xeon).", "Together these used 17 vCPU-hours."]}}